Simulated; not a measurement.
{"formula": "CaCoAuP", "space_group": "P4/nmm", "property": "plasma frequency and Fermi velocity", "method": {"name": "r²SCAN", "program": "The DFT code and BoltzTraP2 26.3.1", "known_error": "In our tests on 28 metals, its plasma frequencies missed the measured ones by 13% in the median and were mostly too high, most of all in the magnets Fe and FeSn, at 1.7 and 2.6 times the measured."}, "notes": ["BoltzTraP2 interpolated the bands from 507 irreducible k-points. The sums over the Fermi surface are at 300 K, without spin–orbit coupling. The plasma frequency is Drude's, unscreened. All electrons are taken to have one mean free path λ, which isn't calculated. Correlations that make electrons heavier are left out.", "These are the figures of the magnetic order that is given, and can change much with that order.", "The remaining notes are on the crystal's structure and ground state.", "r²SCAN puts the magnetic metals Cr, Fe and Co too low in energy beside many of their compounds, so one that has been made can seem unstable, most of all where that element is among its competing phases.", "r²SCAN can give a metal moments that are too large, or that the real one lacks, and can choose the wrong order."], "caution": "The crystal's structure or ground state is in some doubt; see the notes after the results.", "structure": {"origin_choice": 2, "cell": {"a": 3.813, "c": 9.95}, "sites": [["Ca", "2c", 0.25, 0.25, 0.2503], ["Co", "2a", 0.75, 0.25, 0], ["Au", "2b", 0.75, 0.25, 0.5], ["P", "2c", 0.25, 0.25, 0.8867]], "relaxed_in": "r²SCAN", "starting_structure": "a calculated one from the Alexandria database"}, "values": {"plasma_frequency_eV": 4.23, "rms_fermi_velocity_1e5_m_per_s": 5.06, "resistivity_times_mean_free_path_1e-16_ohm_m2": 15.7, "lowest_plasma_frequency_eV": 1.97, "highest_plasma_frequency_eV": 4.99, "resistivity_times_mean_free_path_along_best_axis_1e-16_ohm_m2": 11.7, "resistivity_times_mean_free_path_along_worst_axis_1e-16_ohm_m2": 48.7}, "ground_state": {"method": "r²SCAN", "program": "dft", "energy_above_hull_meV_per_atom": 48, "magnetic_order": "antiferromagnetic", "kind_of_order_is_decided_in_this_method": false}, "notes_on_the_results": {"notes": ["The plasma frequency is 4.99 eV in the ab plane and 1.97 along c, with a root mean square of 4.23. On their own k-mesh, these sums have 0.48 states per eV and atom at the Fermi level.", "The resistivity times λ is 11.7 × 10⁻¹⁶ Ω m² in the ab plane and 48.7 along c, with a harmonic mean of 15.7.", "The remaining notes are on the crystal's structure and ground state.", "The magnetic order is undecided, since the lowest states are too close to rank with confidence."]}, "run_times": {"this_property": ["r²SCAN single point with band energies, 8 runs (16 atoms, 392 k-points, spin-polarised): from 41 s (bands at 44 k-points) to 1.9 min (bands at 320 k-points) on 16 vCPUs (AMD EPYC), summing to 10 min.", "BoltzTraP2, band interpolation and Boltzmann transport, 4 runs (16 atoms): from 9 s (18 bands, 44 irreducible k-points) to 13 s (18 bands, 507 irreducible k-points) on 4 vCPUs (Intel Xeon), summing to 43 s.", "Together these used 2.8 vCPU-hours."]}}